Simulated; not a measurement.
{"formula": "Y6TeO12", "space_group": "R-3", "property": "point defect", "of": {"defect": "O vacancy", "site": ["O", "18f", 0.0318, 0.2241, 0.4011]}, "method": {"name": "HSE06 supercell at one k-point, with the atoms held where r²SCAN left them after a search in PBEsol, and corrected for its size", "program": "VASP 6.6.1, with our DFT code for the band gap and the permittivities, and pydefect 0.10.1 for the correction", "known_error": "Seven anion vacancies' levels were 0.5 eV from measured ones on average."}, "notes": ["Charges from +2 to −2 were calculated, in a supercell of 76 atoms whose images lie 9.8 Å apart. There, at one mean-value k-point, away from Γ, VASP relaxed twelve defect structures with PBEsol, and then, with r²SCAN, the best at each charge that the defect held. A relaxation stops, often at its first step in the second functional, once it is predicted to gain under 4 meV more in the first or 8 meV in the second, and that gain is counted. One that runs out of steps may have up to 50 meV left. The size correction (after Kumagai and Oba) uses a static permittivity of 13.5 to 14.3 by axis. Of two sites it is on the one that is lowest at a charge of +2, by 0.64 eV in PBEsol. Its other charges were started only there, and on another site its levels may differ.", "VASP then ran HSE06 on four of the defect's structures and on the perfect cell, with the atoms held. Those are the states that were stable in r²SCAN or might become so, and the hybrid hasn't tested any other charge. The valence-band top is the perfect cell's highest level, moved by r²SCAN's step from its k-point to the true top, and the gap of 4.7 eV is HSE06's by our DFT code. These values leave out spin–orbit coupling, which hardly changes the ground state's gap.", "Only the nearest neighbours are listed, so longer bonds may be left out.", "The remaining notes are on the crystal's structure and ground state.", "The gap in r²SCAN is typically 20 to 30% too narrow, by our tests."], "caution": "Some of these results are doubtful; see the notes after them.", "structure": {"cell": {"a": 9.784, "c": 9.333}, "sites": [["Y", "18f", 0.0415, 0.2532, 0.6441], ["Te", "3a", 0, 0, 0], ["O", "18f", 0.0318, 0.2241, 0.4011], ["O", "18f", 0.0408, 0.185, 0.8888]], "relaxed_in": "r²SCAN", "starting_structure": "a calculated one from the Materials Project"}, "values": {"host_band_gap_eV": 4.75, "stable_charges": null, "transition_levels": [{"charges": "+2/-2", "above_valence_band_eV": null, "below_conduction_band_eV": null}]}, "ground_state": {"method": "r²SCAN", "program": "our DFT code", "energy_above_hull_meV_per_atom": 0, "magnetic_order": "none"}, "notes_on_the_results": {"notes": ["As the Fermi level rises through the gap, the defect's charge seems to go from +2 to −2. (+2/−2) isn't settled: at a charge of +1, the search for a trapped electron found only one that has at most a quarter of its orbital on any one atom, and whose depth this method can't give. Such a carrier can still be a small polaron that one atom shares with its neighbours. By r²SCAN or r²SCAN+rVV10, with the self-interaction taken out, most that we examined had over two thirds of their orbital on seven atoms. Whatever that state's energy, the charges +2 and 0 cross 3.21 eV above the valence-band top and 1.54 eV below the conduction-band bottom. The charge of −2 may not be stable at all, since the state at a charge of +1 may lie lower.", "Counting from the valence-band top, the study from r²SCAN's energies, in the same gap, has (+2/−2) unsettled at 3.20 eV. Not all of that study's levels are settled.", "At a charge of +2, its 4 nearest Y (at first 2.19 to 2.28 Å away) move by 0.1 to 0.3 Å outwards. At a charge of −2, one O atom nearby moves 1.0 Å, to lie between two empty sites, and then has 3 Y at 2.11 to 2.39 Å, while one other O atom moves 0.5 Å towards the site.", "At a charge of −1, HSE06 leaves a force of 0.8 eV/Å, net of any in the perfect cell, on an atom of a localised state that misses being stable by 0.26 eV, so that state might gain up to some tenths of an eV by relaxing.", "These further numbers aren't settled. By HSE06's own states, at +2, 0, −1 and −2, (+2/−2) lies 1.64 eV below the conduction-band bottom.", "HSE06 often makes so wide a gap too narrow, by a few tenths of an eV or, in the widest, by over 2 eV, so levels may lie further from one edge or both than is given, and one just inside the true gap may be missed."]}, "run_times": {"this_property": ["Our DFT code, r²SCAN single point (19 atoms, 54 k-points): 10 s on 4 vCPUs (AMD EPYC).", "Our DFT code, HSE06 single point with band energies (19 atoms, 3×3×3 k-mesh, bands at 1 k-point): 40 s on 16 vCPUs (AMD EPYC).", "Our DFT code, r²SCAN single point with band energies (19 atoms, 100 k-points, bands at 4 k-points): 16 s on 4 vCPUs (AMD EPYC).", "Our DFT code, r²SCAN DFPT Γ-point phonons, permittivity and Born charges with their ground state (19 atoms, 54 k-points, further k-points of its own for the field's response): 41 s on 16 vCPUs (AMD EPYC).", "pydefect, finite-size charge corrections, 20 runs: 2 to 4 s each on 4 vCPUs, summing to 52 s.", "Its runs, timed or not, include those on the perfect crystal, and the semilocal search for the defect's structures."]}}